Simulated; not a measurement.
{"formula": "Sr5Ti2N6", "space_group": "P-1", "property": "refractive index and optical absorption", "method": {"name": "r²SCAN by independent particles, moved to HSE06's gap, without excitons, local fields, phonons or spin–orbit coupling", "program": "dft", "known_error": "In our tests on 54 crystals with direct gaps over 1.2 eV, it missed the refractive index measured below the gap by 3% on average, while Abbe numbers were about a quarter too high, and absorption near the edge was often only half the measured."}, "notes": ["The onsets share the error of HSE06's gap. In our tests on 150 semiconductors to which it gave 1 to 4 eV, HSE06 missed the measured gap by 0.3 eV on average, and was up to about 1 eV too narrow in ionic ones.", "The remaining notes are on the crystal's structure and ground state.", "The gap in r²SCAN is typically 20 to 30% too narrow, by our tests."], "caution": "The crystal's structure or ground state is in some doubt; see the notes after the results.", "structure": {"cell": {"a": 6.194, "b": 9.22, "c": 9.28, "alpha": 106.29, "beta": 103.01, "gamma": 107.67}, "sites": [["Sr", "2i", 0.0352, 0.2096, 0.0392], ["Sr", "2i", 0.1429, 0.3536, 0.4402], ["Sr", "2i", 0.1862, 0.9339, 0.3969], ["Sr", "2i", 0.1872, 0.4922, 0.8554], ["Sr", "2i", 0.4422, 0.0901, 0.871], ["Ti", "2i", 0.4226, 0.6497, 0.3034], ["Ti", "2i", 0.4582, 0.7422, 0.7044], ["N", "2i", 0.2209, 0.6713, 0.136], ["N", "2i", 0.2396, 0.7654, 0.8127], ["N", "2i", 0.2565, 0.0637, 0.1928], ["N", "2i", 0.2587, 0.1912, 0.65], ["N", "2i", 0.2822, 0.6835, 0.4763], ["N", "2i", 0.4503, 0.4344, 0.262]], "relaxed_in": "r²SCAN", "starting_structure": "a guess, made by putting other elements into another crystal's structure, and relaxing or resizing it with learned potentials"}, "values": {"refractive_index_at_long_wavelengths": 2.38, "electronic_permittivity": 5.67, "refractive_index_at_589_nm": 2.54, "refractive_index_at_589_nm_by_polarisation": {"at 54° from c": 2.5, "at 22° from b": 2.55, "at 19° from a": 2.58}, "birefringence_at_long_wavelengths": 0.07, "birefringence_at_589_nm": 0.085, "abbe_number": null, "onset_of_direct_absorption_at_1_per_μm_eV": 2.95, "onset_above_band_gap_eV": 0.54, "onset_of_direct_absorption_at_10_per_μm_eV": 3.38, "direct_absorption_at_589_nm_per_μm": 0, "efficiency_of_an_ideal_solar_cell_0.5_μm_thick_by_direct_absorption_percent": 4.7}, "ground_state": {"method": "r²SCAN", "program": "dft", "energy_above_hull_meV_per_atom": 0, "magnetic_order": "none"}, "notes_on_the_results": {"notes": ["Every transition is moved up by 0.57 eV, which makes the least direct gap 2.73 eV, as in HSE06. The band gap in HSE06 is 2.41 eV, and without phonons nothing is absorbed between the two.", "The transition across r²SCAN's least direct gap, at Γ, is weak: its Kane energy 2|p|²/m is 0.05 eV, as a mean over polarisations. The first transition at that point whose mean Kane energy is 1 eV or more lies 1.46 eV higher.", "Some polarisation reaches 1 per μm at 2.90 eV, and at 3.06 eV all of them do, a spread of 0.16 eV. The first polarisation lies at 40° from c and the last at 57° from c, 85° apart.", "Up to 10 eV, the mean ε₂, smoothed, has a peak of 7.0 at 4.6 eV.", "The mean index rises by 0.1549 from 656 to 486 nm, for an Abbe number of 10.0, which doesn't count, since the crystal absorbs at or near those wavelengths.", "Sunlight (AM1.5G) offers 7.3 mA/cm² above the band gap of 2.41 eV, of which a film 500 nm thick on a mirror, with no reflection at its front, absorbs 2.5 by direct transitions. With only the radiative loss of a perfect absorber with that gap, a film's efficiency would be 4.7%. With so indirect a gap a real film also absorbs with a phonon's help, as silicon does, and could be far more efficient.", "The remaining notes are on the crystal's structure and ground state.", "Learned potentials relaxed some other structures of this formula and put them higher, and DFT didn't calculate them, so one may still be lower."]}, "run_times": {"this_property": ["HSE06 single point with band energies (26 atoms, 24 k-points, bands at 4 k-points): 31 s on 32 vCPUs (AMD EPYC).", "r²SCAN single point with independent-particle optics, 2 runs (26 atoms, 45 k-points): 24 s (1 k-point for the optics, 110 empty bands) and 7.9 min (161 empty bands) on 16 vCPUs (AMD EPYC).", "Together these used 2.5 vCPU-hours."]}}